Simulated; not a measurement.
{"material": "Fd-3m LaNi₂(111) on Pm-3m PrB₆(111)", "family": "joints between two conductors", "design": {"substrate": "PrB6", "film": "LaNi2", "fit": 1}, "method": "One abrupt interface between two stoichiometric slabs in vacuum, at 0 K, with the film strained to the substrate. Indices are on the axes of each space group's standard setting. Each crystal was relaxed beforehand in r²SCAN+rVV10 in VASP. The learned potential PET-MAD ranked its faces and endings, and with D3 chose the arrangement, and but for magnetic metals and some other magnets set the film's thinning and inner displacements and each slab's far face, which DFT holds as they are. r²SCAN+rVV10 in our DFT code (PAW, 480 eV, dipole correction) relaxed up to 6 Å on each side of the interface, and the same atoms of each slab alone, for up to three pairs of endings. The values are those of the pair with the highest work of separation less the cost of its two cuts, which is the potential's less what the bare slabs gain in DFT.", "check_against_measurements": {"summary": "The works were compared with published values for 30 pairs. The 6 pairs of solid elements, whose values rest on estimated surface energies, were 0.27 J/m² off (root mean square), but the 24 of a metal on a carbide, nitride or boride, mostly measured as liquid drops and then raised by 28% (the median by which the solid metals' calculated surface energies exceed their liquids' measured surface tensions), were 1.3 J/m² too high on average, and their differences hardly beat predicting none (1.15 against 1.26 J/m²). The work functions of 41 faces, nearly all of elements, were 0.31 eV off, and 0.11 eV too low on average. Works between other compounds, and the distance, are unchecked. About a fifth of the library was added after this comparison: most of its magnets, ordered alloys and semimetals, every crystal of over 24 atoms, and those with Pr, Nd or a noble gas.", "properties": {"work of separation": {"bar": "missed, with an error in a change of 1.18 J/m², against a bar of 0.45 and 1.44 for predicting no change", "least_change_taken_as_resolved": "1.45 J/m²"}, "contact potential": {"bar": "missed, with an error in a change of 0.41 eV, against a bar of 0.30 and 0.82 for predicting no change", "least_change_taken_as_resolved": "0.45 eV"}}}, "warnings": ["The 4f electrons of Pr are held in the core, as for a trivalent atom, by pslibrary's PAW files with an added f projector that was set by agreement with VASP.", "Nothing tests how far the two crystals would react in time, or whether this interface could be grown. Other faces, endings or oxygen contents can give very different values."], "caution": "Some of these results are doubtful; see the notes after them.", "substrate": {"formula": "PrB6", "space_group": "Pm-3m", "lattice_lengths_A": [4.135, 4.135, 4.135], "face": "(111)", "cells_in_the_ending": 1, "outer_planes_before_relaxing": "B₃, Pr at 0.5 Å, B₃ at 1.0 Å, B₃ at 2.4 Å", "on_the_relaxed_bare_face": "each element's outermost atom lies at a depth of 0.0 Å for B and 0.5 Å for Pr", "bare_work_function_eV": 4.06}, "film": {"formula": "LaNi2", "space_group": "Fd-3m", "lattice_lengths_A": [7.277, 7.277, 7.277], "face": "(111)", "cells_in_the_ending": 1, "outer_planes_before_relaxing": "Ni, La at 0.5 Å, Ni₃ at 2.1 Å", "on_the_relaxed_bare_face": "each element's outermost atom lies at a depth of 0.0 Å for La and 0.6 Å for Ni", "note": "The lattice lengths are the unstrained crystal's, and the bare levels the strained film's.", "bare_work_function_eV": 3.18}, "fit": "4 cells of LaNi₂(111) on 3 of PrB₆(111), with [1-10] along [1-21], in 88.8 Å² and 177 atoms; the film is strained by −1.6% and −1.6% in the plane and +1.9% along its normal", "values": {"work_of_separation_J_per_m2": 2.17, "shortest_distance_across_A": 2.02, "contact_potential_eV": -0.87}, "standard_errors": {}, "definitions": {"work_of_separation_J_per_m2": "The energy to part the interface into two relaxed slabs, with the film still strained.", "shortest_distance_across_A": "The shortest distance between an atom of the substrate and one of the film.", "contact_potential_eV": "The film's work function less the substrate's, on the bare faces that join."}, "search": ["the learned potential PET-MAD, with D3's dispersion, relaxed 32 placings of 2 pairs of endings, and has a work of separation of 2.19 J/m² for this one", "PrB₆ ends, before relaxing and in one cell of its face, in B₃, Pr at 0.5 Å, B₃ at 1.0 Å, B₃ at 2.4 Å", "LaNi₂ ends, before relaxing and in one cell of its face, in Ni, La at 0.5 Å, Ni₃ at 2.1 Å", "the potential has no spin, and was given La in place of Pr"], "other_endings": ["in the same DFT with LaNi₂ ending in La, Ni₃ at 1.6 Å, which ranks 0.68 J/m² behind: contact potential −1.56 eV and work of separation 1.50 J/m², with a bare work function of 2.50 eV for LaNi₂ and La–B nearest across (its joined cell's furthest atom, of La, moved 1.35 Å; less sure, for a rearranged joined cell)"], "bonding": "shortest distance across 2.02 Å (Ni–B, the film's atom first); contacts within 1.17 times their covalent radii and 0.7 Å of both atoms' shortest: Ni–B 10.1 per nm² at 2.02–2.32 Å, La–B 13.5 per nm² at 2.56–3.26 Å, La–Pr 1.1 per nm² at 3.30 Å", "structure": {"cell_A": [[0.0, 10.129, 0.0], [-8.772, -5.064, 0.0], [0.0, 0.0, 38.4]], "symbols": "B B B Pr B B B B B B Pr B B B B B B Pr B B B B B B Pr B B B B B B Pr B B B B B B Pr B B B B B B Pr B B B B B B Pr B B B B B B Pr B B B B B B Pr B B B B B B Pr B B B B B B Pr B B B B B B Pr B B B B B B Pr B B B B B B Pr B B B La Ni Ni Ni La Ni La Ni Ni Ni La Ni La Ni Ni Ni La Ni La Ni Ni Ni La Ni La Ni Ni Ni La Ni La Ni Ni Ni La Ni La Ni Ni Ni La Ni La Ni Ni Ni La Ni La Ni Ni Ni La Ni La Ni Ni Ni La Ni La Ni Ni Ni La Ni La Ni Ni Ni La Ni", "substrate_atoms": 105, "positions_from_the_learned_potential_A": [[-0.81, 0.46, 7.11], [-2.92, 4.14, 7.1], [-5.04, 0.46, 7.1], [-5.86, 3.38, 7.52], [-2.06, 1.19, 7.84], [-2.92, 2.68, 7.84], [-3.78, 1.19, 7.84], [-3.79, 2.19, 9.32], [-2.92, 0.69, 9.32], [-2.06, 2.19, 9.32], [-5.85, -0.0, 9.88], [-4.97, 2.87, 10.3], [-5.85, 4.39, 10.3], [-6.73, 2.87, 10.3], [-6.72, 3.88, 11.74], [-5.85, 2.37, 11.74], [-4.97, 3.88, 11.74], [-2.92, 1.69, 12.25], [-7.89, 4.57, 12.72], [-5.85, 1.01, 12.73], [-3.81, 4.57, 12.73], [-0.89, 0.52, 14.14], [-2.93, 4.06, 14.15], [-4.98, 0.5, 14.17], [-5.84, 3.38, 14.74], [-2.05, 1.22, 15.13], [-2.92, 2.72, 15.12], [-3.79, 1.19, 15.13], [-3.8, 2.22, 16.56], [-2.92, 0.72, 16.59], [-2.02, 2.25, 16.58], [-5.83, -0.02, 17.08], [-5.0, 2.89, 17.45], [-5.82, 4.32, 17.5], [-6.71, 2.9, 17.42], [-3.73, 5.53, 7.11], [-5.84, -0.93, 7.1], [-7.96, 5.53, 7.1], [-0.01, 3.38, 7.52], [-4.99, 6.26, 7.84], [-5.85, -2.39, 7.84], [-6.71, -3.87, 7.84], [-6.72, -2.87, 9.32], [-5.85, 5.75, 9.32], [-4.98, -2.87, 9.32], [-8.77, 5.06, 9.88], [-7.89, -2.19, 10.3], [-0.0, 4.39, 10.3], [-0.88, 2.87, 10.3], [-0.87, 3.88, 11.74], [-8.77, -2.7, 11.74], [-7.9, -1.18, 11.74], [-5.85, 6.75, 12.25], [-2.05, 4.57, 12.73], [-8.77, -4.04, 12.73], [-6.72, -0.51, 12.73], [-3.82, 5.58, 14.17], [-5.86, -1.02, 14.18], [-7.9, 5.57, 14.16], [-8.75, -1.67, 14.81], [-5.0, 6.24, 15.17], [-5.88, -2.37, 15.17], [-6.73, 6.24, 15.18], [-6.75, -2.87, 16.66], [-5.84, 5.77, 16.71], [-4.94, -2.84, 16.59], [-0.11, -0.03, 16.78], [-7.95, -2.17, 17.58], [-8.73, -0.64, 17.68], [-0.86, 2.95, 17.61], [-6.65, 0.46, 7.11], [-8.77, 4.14, 7.1], [-2.12, 5.53, 7.1], [-2.93, -1.69, 7.52], [-7.91, 1.19, 7.84], [-8.77, 2.68, 7.84], [-0.86, 6.26, 7.84], [-0.87, 7.26, 9.32], [-0.0, 5.75, 9.32], [-7.91, 2.19, 9.32], [-2.92, 5.06, 9.88], [-2.05, 7.94, 10.3], [-2.93, -0.67, 10.3], [-3.8, -2.19, 10.3], [-3.8, -1.18, 11.74], [-2.92, 7.43, 11.74], [-2.05, -1.18, 11.74], [-8.77, 1.69, 12.25], [-4.97, -0.51, 12.74], [-2.94, 6.08, 12.73], [-0.88, -0.49, 12.71], [-6.73, 0.5, 14.16], [-0.01, 9.11, 14.12], [-2.06, 5.57, 14.16], [-2.92, -1.68, 14.66], [-7.91, 1.17, 15.11], [-0.02, 7.75, 15.08], [-0.89, 6.24, 15.13], [-0.87, 7.28, 16.56], [-8.75, 0.67, 16.58], [-7.89, 2.21, 16.52], [-2.93, 5.07, 16.98], [-2.01, 8.02, 17.55], [-2.89, -0.64, 17.58], [-3.67, -2.06, 17.23], [-0.28, 7.55, 31.3], [-6.88, 3.76, 29.74], [-0.27, -0.06, 29.75], [-6.88, 1.2, 29.74], [-0.29, 7.54, 28.17], [-7.6, 5.01, 27.6], [-6.14, 2.48, 27.07], [-8.33, -3.86, 25.5], [-6.15, 5.01, 25.5], [-8.34, 3.74, 25.5], [-6.17, 2.38, 23.91], [-0.28, 7.5, 23.45], [-7.58, 5.01, 22.83], [-5.39, 1.29, 21.05], [-7.51, 2.7, 21.36], [-5.37, 3.89, 21.34], [-7.35, 5.77, 19.45], [-5.9, 2.97, 19.28], [-0.28, 2.48, 31.3], [-6.88, -1.31, 29.74], [-0.27, 5.01, 29.75], [-6.88, -3.87, 29.74], [-0.29, 2.48, 28.17], [-7.6, -0.06, 27.6], [-6.14, -2.59, 27.07], [-8.33, 1.21, 25.5], [-6.15, -0.06, 25.5], [-8.34, -1.33, 25.5], [-6.21, -2.44, 23.94], [-0.32, 2.44, 23.44], [-7.61, -0.01, 22.22], [-5.44, 6.29, 21.5], [-7.67, -2.59, 21.37], [-5.56, -1.24, 21.13], [-8.68, 1.8, 19.16], [-7.44, -1.19, 19.3], [-4.67, 5.01, 31.3], [-2.49, 6.29, 29.74], [-4.66, -2.59, 29.75], [-2.49, 3.73, 29.74], [-4.68, 5.01, 28.17], [-3.22, 7.54, 27.6], [-1.76, 5.01, 27.07], [-3.95, -1.32, 25.5], [-1.76, 7.54, 25.5], [-3.95, 6.27, 25.5], [-1.68, 4.94, 23.91], [-4.65, 5.03, 23.48], [-3.22, 7.54, 22.87], [-1.1, 3.54, 21.38], [-3.22, 4.93, 21.17], [-1.18, 6.2, 21.39], [-3.86, 7.46, 19.68], [-1.3, 4.3, 19.23], [-4.67, -0.05, 31.3], [-2.49, 1.23, 29.74], [-4.66, 2.48, 29.75], [-2.49, -1.34, 29.74], [-4.68, -0.06, 28.17], [-3.22, 2.47, 27.6], [-1.76, -0.06, 27.07], [-3.95, 3.74, 25.5], [-1.76, 2.48, 25.5], [-3.95, 1.21, 25.5], [-1.79, -0.0, 23.9], [-4.7, -0.05, 23.34], [-3.31, 2.5, 22.59], [-1.0, 8.68, 21.4], [-3.24, -0.2, 21.25], [-1.0, 1.04, 21.25], [-3.0, 1.86, 19.25], [-1.64, -0.75, 19.27]], "relaxed_positions_A": [[-0.81, 0.46, 7.11], [-2.92, 4.14, 7.1], [-5.04, 0.46, 7.1], [-5.86, 3.38, 7.52], [-2.06, 1.19, 7.84], [-2.92, 2.68, 7.84], [-3.78, 1.19, 7.84], [-3.79, 2.19, 9.32], [-2.92, 0.69, 9.32], [-2.06, 2.19, 9.32], [-5.85, -0.0, 9.88], [-4.97, 2.87, 10.3], [-5.85, 4.39, 10.3], [-6.73, 2.87, 10.3], [-6.72, 3.88, 11.74], [-5.85, 2.37, 11.74], [-4.97, 3.88, 11.74], [-2.92, 1.69, 12.25], [-7.89, 4.57, 12.7], [-5.84, 1.01, 12.72], [-3.81, 4.56, 12.71], [-0.88, 0.51, 14.13], [-2.93, 4.05, 14.14], [-4.96, 0.5, 14.15], [-5.85, 3.36, 14.73], [-2.03, 1.2, 15.11], [-2.91, 2.71, 15.11], [-3.78, 1.18, 15.11], [-3.8, 2.2, 16.54], [-2.91, 0.69, 16.58], [-2.01, 2.25, 16.56], [-5.78, -0.05, 17.07], [-4.99, 2.86, 17.46], [-5.8, 4.31, 17.47], [-6.72, 2.91, 17.44], [-3.73, 5.53, 7.11], [-5.84, -0.93, 7.1], [-7.96, 5.53, 7.1], [-0.01, 3.38, 7.52], [-4.99, 6.26, 7.84], [-5.85, -2.39, 7.84], [-6.71, -3.87, 7.84], [-6.72, -2.87, 9.32], [-5.85, 5.75, 9.32], [-4.98, -2.87, 9.32], [-8.77, 5.06, 9.88], [-7.89, -2.19, 10.3], [-0.0, 4.39, 10.3], [-0.88, 2.87, 10.3], [-0.87, 3.88, 11.74], [-8.77, -2.7, 11.74], [-7.9, -1.18, 11.74], [-5.85, 6.75, 12.25], [-2.05, 4.56, 12.71], [-8.77, -4.05, 12.71], [-6.72, -0.51, 12.72], [-3.81, 5.57, 14.15], [-5.85, -1.02, 14.16], [-7.89, 5.57, 14.14], [-8.74, -1.68, 14.75], [-4.99, 6.24, 15.14], [-5.87, -2.37, 15.15], [-6.73, 6.24, 15.14], [-6.76, -2.88, 16.61], [-5.84, 5.74, 16.63], [-4.94, -2.85, 16.57], [-0.08, -0.03, 16.78], [-7.94, -2.18, 17.57], [-8.71, -0.64, 17.67], [-0.86, 2.95, 17.6], [-6.65, 0.46, 7.11], [-8.77, 4.14, 7.1], [-2.12, 5.53, 7.1], [-2.93, -1.69, 7.52], [-7.91, 1.19, 7.84], [-8.77, 2.68, 7.84], [-0.86, 6.26, 7.84], [-0.87, 7.26, 9.32], [-0.0, 5.75, 9.32], [-7.91, 2.19, 9.32], [-2.92, 5.06, 9.88], [-2.05, 7.94, 10.3], [-2.93, -0.67, 10.3], [-3.8, -2.19, 10.3], [-3.8, -1.18, 11.74], [-2.92, 7.43, 11.74], [-2.05, -1.18, 11.74], [-8.77, 1.69, 12.25], [-4.97, -0.51, 12.72], [-2.93, 6.08, 12.72], [-0.88, -0.5, 12.7], [-6.72, 0.5, 14.15], [-0.0, 9.1, 14.11], [-2.05, 5.57, 14.14], [-2.92, -1.66, 14.71], [-7.89, 1.17, 15.1], [0.01, 7.74, 15.07], [-0.88, 6.22, 15.12], [-0.87, 7.29, 16.52], [-8.74, 0.67, 16.56], [-7.88, 2.21, 16.51], [-2.98, 5.1, 16.91], [-2.0, 8.02, 17.54], [-2.9, -0.65, 17.6], [-3.68, -2.09, 17.29], [-0.18, 7.43, 31.33], [-6.77, 3.65, 29.78], [-0.17, -0.17, 29.78], [-6.77, 1.08, 29.78], [-0.19, 7.43, 28.2], [-7.5, 4.89, 27.63], [-6.04, 2.36, 27.11], [-8.23, -3.97, 25.54], [-6.04, 4.9, 25.54], [-8.23, 3.63, 25.53], [-6.01, 2.28, 23.96], [-0.19, 7.41, 23.47], [-7.5, 4.86, 22.86], [-5.28, 1.19, 21.04], [-7.4, 2.64, 21.37], [-5.23, 3.78, 21.32], [-7.11, 5.76, 19.49], [-5.86, 2.87, 19.28], [-0.18, 2.37, 31.33], [-6.77, -1.42, 29.78], [-0.17, 4.9, 29.78], [-6.77, -3.98, 29.78], [-0.19, 2.36, 28.2], [-7.5, -0.17, 27.63], [-6.04, -2.7, 27.11], [-8.23, 1.1, 25.54], [-6.04, -0.17, 25.54], [-8.23, -1.44, 25.53], [-6.11, -2.56, 23.97], [-0.2, 2.31, 23.42], [-7.47, -0.05, 22.3], [-5.32, 6.17, 21.53], [-7.55, -2.67, 21.38], [-5.49, -1.3, 21.14], [-8.62, 1.77, 19.15], [-7.52, -1.25, 19.34], [-4.56, 4.9, 31.33], [-2.38, 6.18, 29.78], [-4.55, -2.7, 29.78], [-2.38, 3.62, 29.78], [-4.57, 4.89, 28.2], [-3.11, 7.43, 27.63], [-1.65, 4.9, 27.11], [-3.84, -1.44, 25.54], [-1.66, 7.43, 25.54], [-3.85, 6.16, 25.53], [-1.54, 4.8, 23.94], [-4.53, 4.88, 23.49], [-3.13, 7.39, 22.94], [-0.93, 3.47, 21.32], [-3.1, 4.82, 21.14], [-1.09, 6.12, 21.42], [-3.62, 7.49, 19.79], [-1.3, 4.31, 19.23], [-4.56, -0.16, 31.33], [-2.38, 1.11, 29.78], [-4.55, 2.36, 29.78], [-2.38, -1.45, 29.78], [-4.57, -0.17, 28.2], [-3.11, 2.36, 27.63], [-1.65, -0.17, 27.11], [-3.84, 3.63, 25.54], [-1.66, 2.36, 25.54], [-3.85, 1.09, 25.53], [-1.7, -0.1, 23.93], [-4.6, -0.16, 23.33], [-3.17, 2.4, 22.61], [-0.91, 8.62, 21.39], [-3.15, -0.26, 21.26], [-0.89, 0.95, 21.2], [-2.96, 1.89, 19.24], [-1.58, -0.74, 19.27]], "largest_force_eV_per_A": 0.074}, "notes_on_the_results": {"warnings": ["The joined cell has rearranged, moving an atom of La in LaNi₂ by 2.3 Å, and another search could end elsewhere.", "Alone, the slab of LaNi₂ has rearranged, moving an atom of La by 3.0 Å. Its bare levels are that slab's, and the work is measured against it."]}, "run_times": ["structure search with the learned potential PET-MAD and D3 (177 atoms): 595 s on 16 vCPUs (AMD EPYC).", "r²SCAN+rVV10 relaxation of a slab in our DFT code, 3 runs (105 to 177 atoms): 329 to 1,399 s each on 16 vCPUs (Intel Xeon).", "r²SCAN+rVV10 single point of a slab in our DFT code, 3 runs (105 to 177 atoms): 208 to 606 s each on 16 vCPUs (Intel Xeon).", "r²SCAN+rVV10 relaxation of a slab in our DFT code, 2 runs (72 atoms): 1,061 to 1,583 s each on 16 vCPUs (Intel Xeon).", "r²SCAN+rVV10 single point of a slab in our DFT code, 2 runs (72 atoms): 683 to 711 s each on 16 vCPUs (AMD EPYC, Intel Xeon)."]}